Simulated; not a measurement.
{"formula": "(NH4)2CrF5·6H2O", "space_group": "P-3c1", "property": "a calculation that gave no result", "of": {"calculation": "magnetocrystalline anisotropy", "settings": {"functional": "r2SCAN", "self-consistent": false}}, "method": {"name": "magnetocrystalline anisotropy, for the crystal as relaxed in r²SCAN+U+rVV10 (U = 1 eV on Cr)", "program": "dft"}, "notes": ["The remaining notes are on the crystal's structure and ground state.", "In our tests on oxides, the gap in r²SCAN with a U missed measured ones by 0.5 eV on average, and was about as often too wide as too narrow.", "r²SCAN+U+rVV10 can choose the wrong magnetic order, or give one to a crystal that really has none."], "caution": "The crystal's structure or ground state is in some doubt; see the notes after the results.", "structure": {"cell": {"a": 6.799, "c": 13.342}, "sites": [["N", "4d", "1/3", "2/3", 0.1744], ["H", "4d", "1/3", "2/3", 0.0971], ["H", "12g", 0.115, 0.2564, 0.3452], ["H", "12g", 0.176, 0.4189, 0.9389], ["H", "12g", 0.2059, 0.5109, 0.2003], ["Cr", "2b", 0, 0, 0], ["O", "12g", 0.0744, 0.2631, 0.9116], ["F", "4d", "1/3", "2/3", 0.4701], ["F", "6f", 0.2683, 0, 0.25]], "relaxed_in": "r²SCAN+U+rVV10 (U = 1 eV on Cr)", "starting_structure": "a measured one from the Crystallography Open Database"}, "ground_state": {"method": "r²SCAN+U+rVV10", "program": "dft", "energy_above_hull_meV_per_atom": 4, "magnetic_order": "ferromagnetic", "kind_of_order_is_decided_in_this_method": false}, "notes_on_the_results": {"notes": ["The anisotropy is not settled, since second variation comes out unstable, and self-consistent runs alone aren't made for an order of so low a symmetry. The finest k-mesh has 24 points, with a smearing of 0.05 eV. An unstable response may be the method's fault, or the calculated collinear order may be no minimum.", "The remaining notes are on the crystal's structure and ground state.", "Its volume ends 5% smaller than in the measured structure from which it began. The calculation leaves out thermal and zero-point expansion.", "The crystal's relaxation began in space group C2/c with 68 atoms in the primitive cell, and ended within 0.03 Å of the higher symmetry of space group P-3c1.", "The magnetic order is undecided, since the lowest states are too close to rank with confidence."]}, "run_times": {"this_calculation": ["r²SCAN single point with force-theorem magnetic anisotropy, stopped by an error, 3 runs (68 atoms, 24 k-points, spin-polarised): 73 s to 2.2 min each on 16 vCPUs (AMD EPYC), summing to 4.9 min.", "r²SCAN single point (68 atoms, 24 k-points, spin-polarised): 43 s on 16 vCPUs (AMD EPYC).", "pymatgen, Ewald sums of magnetic dipoles: 1 s on 4 vCPUs (Intel Xeon).", "Together these used 89 vCPU-minutes."]}}